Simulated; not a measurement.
{"fragment": "H", "formula": "H", "covered_by": "C*, 14 in the cell, or 10.0 a nm²", "face": "Al₃Ta(110)", "about": "Part of a network of reactions for the thermal atomic layer deposition of Al3Ta on itself. The slab was cut from the crystal at rev-vdW-DF2's lattice (a = 3.846, c = 8.550 Å), and is 8.1 Å thick, with its lowest 57% of atoms held and Al outermost. In rev-vdW-DF2 it had the lowest surface energy of 23 endings of 9 low-index faces that aren't polar, each in its smallest cell, at chemical potentials midway between those of the film's equilibria with its two neighbouring solids. In rev-vdW-DF2's tests of this slab with Cl, CO and an adatom, a finer k-mesh than the energies' moved an energy of adsorption by up to 0.01 eV (0.7%), a wider cell (where the site was the same) by 0.01 eV (0.6%), and more held layers by 0.04 eV (2.3%), where the percentages are of those energies' mean size.", "method": "Plane-wave PAW DFT in our DFT code. rev-vdW-DF2 made the structures and vibrations, from starts that learned potentials proposed, and r²SCAN+rVV10, optB88-vdW and RPBE are single points on those structures. optB88-vdW is close kin to rev-vdW-DF2, so their agreement shows little. RPBE has no dispersion, so it binds large fragments too weakly, to the slab and to each other. A star marks what is adsorbed. Energies are electronic, with no zero-point energy unless they say so. PET-MAD ran with D3 dispersion. The slab is Al66Ta18, with its lowest 48 atoms held, in a cell of 1.40 nm² by 22.5 Å, with a dipole correction. Its k-mesh is 2×2 shifted for structures and 3×3 for energies, which are extrapolated from a Gaussian smearing of 0.2 eV. Each energy had a search for lower electronic states. rev-vdW-DF2's also tested for a magnet, and the other methods have spin only where it found one. In a bond or a structure the slab's atoms are marked (s) and the layer's (l), and z is from the slab's highest atom under the layer alone. Atoms count as bonded within 1.22 times the sum of their covalent radii plus 0.1 Å, and hollows of different stacking aren't told apart. Wavenumbers are with the slab held still, so by the reduced mass the stretch of a bond to one of its atoms is too low, by up to about half where that atom is much the lighter. The layer is held still too, so the stretch of a heavy atom's bond to one of its light atoms can be several times too low. The layer's copies are spectators, and whatever the equation names is added to them. Every structure has that same count, which stay whole on the slab but are arranged anew, and its energy is taken against the layer alone, as its own search arranged it, which needn't be the lowest way. What is added can squeeze the spectators into the rest of a small cell, which can cost more than on a wide face at this coverage. Only a metal atom that is added, bare or in a complex, may bond to spectators, and not if one of its ligands is their like. Any other bond to one counts as another species, and so as another step. Whether such a layer would form, or last at a process's temperature, isn't tested here.", "the_layer_alone_in_rev-vdW-DF2": {"copies_by_their_bonds": {"C to 4 Al and 1 Ta": 7, "C to 3 Al and 1 Ta": 3, "C to 5 Al and 2 Ta": 2, "C to 4 Al and 2 Ta": 1, "C to 5 Al and 1 Ta": 1}, "copies_under_a_slab_atom": 7, "it_rebuilds_the_face": "It moves atoms of the slab by up to about 1.6 Å."}, "known_errors": ["Against 9 binding energies of H, O and small molecules on Ru, Rh and Ir, derived from measurements, the mean absolute error was 0.33 eV (29% of the mean size) in rev-vdW-DF2, 0.49 (43%) in r²SCAN+rVV10, 0.33 (29%) in optB88-vdW and 0.29 (25%) in RPBE. In rev-vdW-DF2, all of them were too strong. RPBE's error is mostly that of NH₃ and two alkanes, which it binds too weakly or not at all. In rev-vdW-DF2, 7 differences between them of over 0.2 eV (0.61 on average) were 25% off, and 100% had the right sign. So rev-vdW-DF2 missed our pass mark (0.2 eV and 25%, with differences under 50% off and 85% right in sign). Trends between faces are barely tested. No measured case had a halogen, a precursor or a large ligand, or was on Mo or a compound.", "That check is of clean faces. Among spectators only two values were checked, water's binding among O on Ru and CO's barrier to burning among O on Rh (with 0.44 of a layer, against the measured 0.5), and the mean absolute error was 0.18 eV (20% of the mean size) in rev-vdW-DF2, 0.33 (37%) in r²SCAN+rVV10, 0.18 (21%) in optB88-vdW and 0.27 (30%) in RPBE. These are too few for a pass.", "A lower arrangement may exist. A fragment that is no step's reactant has seldom had such a start.", "Of 161 random states and tops on covered faces, a search twice as long from another seed found one lower by over 0.1 eV for 29 (18%), by 1.12 eV at most, and only a higher one for 25. It found one for 1 of the 2 that had none.", "In 14 random cases with no spin in the narrower cells, VASP's r²SCAN+rVV10 gave the saddles' heights over their two ends within 0.008 eV of this program's on average (1.0% of their mean size), and 0.04 eV at worst."], "search": "The learned potential PET-MAD relaxed 124 starts, and then 96 changes to the lowest. Some were set aside, as two spectators came within bonding distance (67 starts); one of the slab's atoms left its site (15 starts); it bonded to a spectator (5 starts). Another learned potential relaxed the lowest again. DFT relaxed 3 of the proposed structures.", "reaction": "0.5 H2(g) → H*", "its_energy_eV": {"covered": {"r²SCAN+rVV10": -0.52, "RPBE": -0.28, "signs": "agree"}, "clean": {"rev-vdW-DF2": 0.06, "r²SCAN+rVV10": 0.05, "optB88-vdW": 0.05, "RPBE": 0.14}}, "rise_from_the_clean_face_eV": {"r²SCAN+rVV10": -0.57, "optB88-vdW": -0.46, "RPBE": -0.42, "signs": "agree"}, "in_rev-vdW-DF2": {"bonded": "H to 2 Al", "bonded_on_the_clean_face": "H to 2 Al", "bonds_to_the_slab_Å": {"H1–Al(s)": [1.78, 1.82]}, "bader_charge_e": "not given, as its basins were doubtful", "work_function_eV": {"the_layer_alone": 4.17, "with_it": 4.09}, "wavenumbers_cm-1": "608 1059 1214", "to_the_nearest_spectators_Å": ["H1–C(l) 2.78", "H1–C(l) 2.84", "H1–C(l) 2.86"], "structure_Å": "H1 0.00 0.00 0.70; Al(s) 0.21 -0.87 -0.89; Al(s) 0.94 1.44 0.27; C(l) 1.40 0.54 -1.64; C(l) -1.54 -0.19 -1.68; C(l) -0.64 2.64 -0.18"}, "notes_on_the_results": {"doubts": ["H*, with the layer, moves an atom of the slab by about 2.23 Å, so it doesn't simply lie on the face as that was cut."]}, "run_times": ["a search for a fragment's layers with the learned potential PET-MAD (102 atoms): 2,537 s on 16 vCPUs (AMD EPYC).", "anneals by molecular dynamics, and relaxations with a learned potential, and not DFT (98 atoms): 121 s on one shared H100.", "relaxations with a learned potential, and not DFT, 2 runs (98 to 99 atoms): 2 to 3 s each on one shared H100.", "rev-vdW-DF2 relaxation of a slab in our DFT code, 8 runs (98 to 99 atoms): 100 to 231 s each on 16 vCPUs (AMD EPYC, Intel Xeon).", "rev-vdW-DF2 single point on a slab in our DFT code, with a search for lower electronic states, 5 runs (98 to 99 atoms): 21 to 692 s each on 16 vCPUs (AMD EPYC, Intel Xeon).", "a search for a fragment's poses with the learned potential PET-MAD (85 atoms): 38 s on 16 vCPUs (Intel Xeon).", "a search for a fragment's poses among spectators with the learned potential PET-MAD (99 atoms): 899 s on 16 vCPUs (AMD EPYC).", "r²SCAN+rVV10 single point on a slab in our DFT code, with a search for lower electronic states, 3 runs (98 to 99 atoms): 152 to 180 s each on 16 vCPUs (AMD EPYC, Intel Xeon).", "optB88-vdW single point on a slab in our DFT code, with a search for lower electronic states, 3 runs (98 to 99 atoms): 59 to 120 s each on 16 vCPUs (AMD EPYC, Intel Xeon).", "RPBE single point on a slab in our DFT code, with a search for lower electronic states, 3 runs (98 to 99 atoms): 34 to 48 s each on 16 vCPUs (AMD EPYC, Intel Xeon).", "rev-vdW-DF2 force constants of an adsorbate by finite differences in our DFT code (99 atoms): 75 s on 16 vCPUs (AMD EPYC)."]}